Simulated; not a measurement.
{"film": "amorphous In–Ga–Zn oxide (In:Ga:Zn = 2:1:1)", "defect": "one F in place of an O", "method": "Plane-wave PAW DFT in our DFT code, at the one k-point (¼, ¼, ¼) and at the film's own fixed lattice. r²SCAN found the structures, with the middle of a smooth cutoff at 330 eV in the searches and then at 540 eV. HSE06, DD-PBE0 and HISS are single points at those structures, at 510 eV. DD-PBE0 has 1/ε∞ = 0.267 of exact exchange, by the film's calculated ε∞, and HISS is a double range-separated hybrid. An even number of electrons was relaxed without spin, and then tested for a lower magnetic state in r²SCAN, but not in the hybrids. \"HSE06, relaxed\" is no single point, but has each structure converged again in HSE06. At each charge DFT relaxed starting structures about the site. Where a first round of those gave a form of the wanted sort, with an even number of electrons, a learned potential proposed more. The lowest form of that sort was taken, which needn't be the lowest in the cell. Where hops were searched, it then settled, step by step, into any lower minimum that it reaches with its charge kept, either over less than 0.2 eV or, if that minimum is no hop away, by a way no higher than its lowest hop. The film wasn't annealed about it. At +1 it's the ion F⁻ at the chosen O's site, or within 2.5 Å of it. At −1, r²SCAN searched for a form that traps two further electrons on metals, of which one lies within 4.2 Å of that site or of the ion. Where there is none, or the level (+1/−1) lies over the conduction edge, it's a shallow donor as far as this search shows, and any such trap is at most metastable. Its starts had the ion at or beside its site, so that form and level are for an ion that has had no time to diffuse away. Parting into a neutral vacancy and a distant ion is often lower, and is estimated apart, where both were calculated. That adds the vacancy's formation energy to that of the added ion that is its cell's lowest in r²SCAN, with no interaction or barrier. Charge 0 wasn't searched, since all three traps of one electron that we tested gave it to the band in a larger cell. A formation energy has the Fermi level at the same method's conduction edge, counts F from ½F₂ and O from ½O₂ at rest, and has Kumagai and Oba's correction for a charge's images. A level (q/q′) is the Fermi level at which those charges' lowest forms tie. Unless they say otherwise, levels are counted from the same method's conduction edge in the perfect cell, with its atoms at rest, so a positive one is in the band. The valence edge is that cell's highest filled level, and a level under it means that the holes would rather be in the band. Two charges' forms may lie at different places, and what is calculated from both then includes the energy of that move. A site that has no such form, as one that traps nothing, has no value. Two sites that lead to one form count once. Each quantity is over the sites that have it in all the methods shown, if there are at least four, and a method that lacks over a fifth of its sites isn't shown. Any groups are by the metals about the defect's anion, or for a level or a filling about the O that was taken out.", "film's_making": "The film is modelled by 8 cubic, periodic and stoichiometric cells of 171 atoms, with no surface and no hydrogen of their own. A learned potential cooled each from a melt, at 10 K/ps from 1,900 to 700 K, at no pressure. r²SCAN relaxed the cells to zero pressure, though a cube keeps a shear stress of about 1 GPa, and aged them: it put a vacancy (neutral, and +2) or a proton at each O, or a hydride beside each metal atom, relaxed, undid that and relaxed again, and kept any form that was over 0.04 eV lower with no O–O or metal–metal bond. A wider search can still find lower ones. A sputtered or ALD film isn't made so, and its structure may differ.", "known_errors": {"levels": "At 30 sites of ten such defects in three compositions, r²SCAN's search was repeated with up to twice the starts and other random shakes. Of their 55 forms, 51 kept their energy within 0.05 eV. The other four differed by 0.3 to 0.5 eV (20 to 35% of r²SCAN's mean gap), two each way, so a search can miss a lower form. The two that fell were among the five traps beside F or Cl, so the level (+1/−1) may well be too high, there by 0.15 eV. In cells four times as large, relaxed again in r²SCAN at the lower cutoff and with no new search, 55 formation energies moved by 0.13 eV, and 39 levels by 0.12 (root mean squares; both about 9% of that gap). Those of charged added O, of two holes and of two trapped electrons moved by up to 0.5. At the same structures, 16 r²SCAN levels differed in VASP by 0.04 eV, and 47 formation energies by 0.08 (root mean squares; 3 and 6% of that gap). From each method's conduction edge, 27 two-electron levels of added O, and of N, F or Cl in an O's place, lay on average 0.60 eV higher in r²SCAN than in the RPA with G₀W₀'s edge, and 0.42 higher in HSE06 (20 and 14% of G₀W₀'s gap). DD-PBE0's and HISS's differed from the RPA's by 2 and 4% of it (root mean squares)."}, "lab_check": {"levels": "No energy or level of this defect in an amorphous film was compared with a measurement, so those and their trends with composition are unchecked. In crystals, the enthalpies of making ZnF₂ and GaF₃ from their metals' oxides and F₂, with O₂ given off, were compared with measured ones, at 298 K and with r²SCAN's harmonic modes. HSE06's were 2.5% off (0.05 eV for each F; a root mean square), within our bar of 0.2 eV, r²SCAN's and DD-PBE0's 3%, and HISS's 6%. In crystalline In₂O₃ and ZnO, r²SCAN's search found no form that traps further electrons. That agrees with measured films of In₂O₃ and (Mg,Zn)O, in which F is a shallow donor, though most of their F gives no carrier. HSE06's gap of amorphous InGaZnO₄ is 21% under measured ones, and DD-PBE0's and HISS's are 8 to 9% over."}, "density_g/cm³": 6.1, "sites": "16 in 8 cells, each an O that was chosen at random, apart from its cell's others", "of_which_are_in_a_lower_form_of_their_cell,_to_which_the_defect_led,_and_needn't_be_typical": 1, "of_which_had_their_hops_searched,_and_so_could_settle_lower": 16, "mean_gap_eV": {"r²SCAN": 1.25, "HSE06": 2.32, "DD-PBE0": 3.18, "HISS": 3.25, "HSE06, relaxed": 2.4}, "sites_with_a_form_from_r²SCAN's_search,_by_charge": {"+1": 16, "−1": 15}, "sites_with_no_trap_for_further_electrons_at_the_defect_in_r²SCAN,_which_alone_searched_them": 1, "sites_with_both_even_charges,_by_the_stablest_at_the_conduction_edge": {"r²SCAN": {"+1": 15}, "HSE06": {"+1": 15}, "DD-PBE0": {"+1": 13, "−1": 2}, "HISS": {"+1": 13, "−1": 2}, "HSE06, relaxed": {"+1": 13}}, "the level (+1/−1) from the conduction edge, in eV": {"sites": 13, "mean": {"r²SCAN": 1.02, "HSE06": 0.86, "DD-PBE0": 0.51, "HISS": 0.61, "HSE06, relaxed": 0.81}, "standard_deviation": {"r²SCAN": 0.36, "HSE06": 0.36, "DD-PBE0": 0.37, "HISS": 0.39, "HSE06, relaxed": 0.35}, "least": {"r²SCAN": 0.48, "HSE06": 0.3, "DD-PBE0": -0.07, "HISS": -0.03, "HSE06, relaxed": 0.29}, "most": {"r²SCAN": 1.83, "HSE06": 1.6, "DD-PBE0": 1.26, "HISS": 1.38, "HSE06, relaxed": 1.55}, "note": "It leaves out the 1 at which r²SCAN found no trap. At 9 of the 13 the trap is shallow in r²SCAN, and a larger cell may not hold it."}, "the formation energy at charge +1, in eV": {"sites": 16, "mean": {"r²SCAN": -1.19, "HSE06": -0.98, "DD-PBE0": -0.62, "HISS": -0.6, "HSE06, relaxed": -0.93}, "standard_deviation": {"r²SCAN": 0.39, "HSE06": 0.43, "DD-PBE0": 0.43, "HISS": 0.47, "HSE06, relaxed": 0.42}, "most": {"r²SCAN": -0.52, "HSE06": -0.29, "DD-PBE0": 0.08, "HISS": 0.16, "HSE06, relaxed": -0.26}, "note": "At 1 of the 16 sites r²SCAN found no trap for further electrons at the defect."}, "the formation energy at charge −1, in eV": {"sites": 13, "mean": {"r²SCAN": 0.82, "HSE06": 0.71, "DD-PBE0": 0.37, "HISS": 0.58, "HSE06, relaxed": 0.65}, "standard_deviation": {"r²SCAN": 0.93, "HSE06": 0.92, "DD-PBE0": 0.93, "HISS": 0.97, "HSE06, relaxed": 0.91}, "least": {"r²SCAN": -0.34, "HSE06": -0.5, "DD-PBE0": -0.88, "HISS": -0.74, "HSE06, relaxed": -0.52}, "most": {"r²SCAN": 3.15, "HSE06": 2.91, "DD-PBE0": 2.61, "HISS": 2.92, "HSE06, relaxed": 2.84}, "note": "At 1 of the 16 sites r²SCAN found no trap for further electrons at the defect. At 9 of the 13 the trap is shallow in r²SCAN, and a larger cell may not hold it."}, "the Fermi level at which the ion at charge +1 would take two electrons and part into a neutral vacancy and a distant ion, from the conduction edge, in eV": {"sites": 13, "mean": {"r²SCAN": 0.84, "HSE06": 0.68, "DD-PBE0": 0.32, "HISS": 0.41, "HSE06, relaxed": 0.64}, "standard_deviation": {"r²SCAN": 0.1, "HSE06": 0.11, "DD-PBE0": 0.11, "HISS": 0.13, "HSE06, relaxed": 0.11}, "least": {"r²SCAN": 0.69, "HSE06": 0.5, "DD-PBE0": 0.15, "HISS": 0.25, "HSE06, relaxed": 0.47}, "most": {"r²SCAN": 0.97, "HSE06": 0.83, "DD-PBE0": 0.48, "HISS": 0.65, "HSE06, relaxed": 0.8}}, "the energy of filling the same site's vacancy from ½F₂, from charge 0 to +1, with electrons at the conduction edge, in eV": {"sites": 15, "mean": {"r²SCAN": -4.82, "HSE06": -4.42, "DD-PBE0": -4.11, "HISS": -4.51, "HSE06, relaxed": -4.38}, "standard_deviation": {"r²SCAN": 0.28, "HSE06": 0.3, "DD-PBE0": 0.3, "HISS": 0.32, "HSE06, relaxed": 0.3}, "least": {"r²SCAN": -5.18, "HSE06": -4.81, "DD-PBE0": -4.5, "HISS": -5.08, "HSE06, relaxed": -4.75}, "most": {"r²SCAN": -4.33, "HSE06": -3.95, "DD-PBE0": -3.63, "HISS": -4.0, "HSE06, relaxed": -3.9}}, "the energy of filling the same site's vacancy from ½F₂, from charge +2 to +1, with electrons at the conduction edge, in eV": {"sites": 15, "mean": {"r²SCAN": -4.51, "HSE06": -4.5, "DD-PBE0": -4.92, "HISS": -5.26, "HSE06, relaxed": -4.53}, "standard_deviation": {"r²SCAN": 0.38, "HSE06": 0.42, "DD-PBE0": 0.43, "HISS": 0.49, "HSE06, relaxed": 0.42}, "least": {"r²SCAN": -5.24, "HSE06": -5.27, "DD-PBE0": -5.7, "HISS": -6.06, "HSE06, relaxed": -5.27}, "most": {"r²SCAN": -3.8, "HSE06": -3.66, "DD-PBE0": -4.05, "HISS": -4.19, "HSE06, relaxed": -3.7}}}